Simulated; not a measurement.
{"formula": "Sb1.917Rh0.083Se3", "space_group": "Pnma", "property": "random alloy", "of": {"alloy": "(Sb1-xRhx)2Se3", "x": 0.042}, "method": {"name": "r²SCAN+rVV10 on a special quasirandom cell of 60 atoms, at 0 K and without the entropy of mixing; the gap is HSE06's without spin–orbit coupling, from that cell's highest filled level to its lowest empty one", "program": "The DFT code, and icet 4.0 for the arrangement", "known_error": "In our tests on 13 compounds of Ru, Rh or Os without moments, to which it gave under 2.3 eV, HSE06's gap was always wider than the measured one, by 0.35 eV on average."}, "notes": ["The gap is that of one small arrangement, whose outermost levels may lie on a few atoms, so it can differ in a larger cell.", "In our tests two codes' mixing energies differed by up to 1.3 meV per atom, which here would be 0.08 eV in the interaction parameter.", "Spin–orbit coupling is left out, which may narrow the gap.", "The cell holds a single Rh atom, so it shows an isolated impurity and no clusters.", "The distances are means over each shared site's 5 or 6 nearest atoms.", "Rh could take 2 kinds of site, and which it prefers wasn't sought.", "The formation energy is relative to rhombohedral Sb, fcc Rh and trigonal Se."], "structure": {"cell": {"a": 12.147, "b": 3.967, "c": 11.403}, "sites": [[{"Sb": 0.958, "Rh": 0.042}, "4c", 0.0261, 0.25, 0.1645], [{"Sb": 0.958, "Rh": 0.042}, "4c", 0.3542, 0.25, 0.9554], ["Se", "4c", 0.0495, 0.25, 0.6364], ["Se", "4c", 0.2097, 0.25, 0.2995], ["Se", "4c", 0.3739, 0.25, 0.5483]], "relaxed_in": "r²SCAN+rVV10", "starting_structure": "one between the relaxed Sb2Se3 and Rh2Se3, both begun in the structure of Sb2Se3, which is a measured one from the Crystallography Open Database"}, "values": {"band_gap_eV": 1.25, "mixing_energy_meV_per_atom": 5.9, "interaction_parameter_eV_per_shared_site": 0.372, "formation_energy_eV_per_atom": -0.283, "density_g_per_cm3": 5.79, "volume_Å3_per_atom": 27.47, "volume_above_vegards_law_percent": 0.0, "mean_nearest_neighbour_distances_Å": {"Sb–Se": 2.91, "Rh–Se": 2.55}}, "ground_state": {"method": "r²SCAN+rVV10", "program": "dft", "energy_above_hull_meV_per_atom": 20}, "notes_on_the_results": {"notes": ["Rh2Se3 keeps this space group, but differs much from Sb2Se3 in its atoms' places or its cell's shape, and the mixing energy and Vegard's law are taken from that form.", "By a learned potential, Rh2Se3 would distort in this structure and gain 67 meV per atom. Its energy and volume leave that out, while the alloy's cell was free to distort, so the mixing energy may be too low, and the departure from Vegard's law may be the distortion's.", "Among measured and predicted phases the hull is of another form of Sb2Se3 (Pnma), RhSbSe4 (C2/m) and RhSbSe (P2_13), and lies 14 meV per atom below those end members.", "Neither end member was found to have moments, and the cell was calculated without spin. Another cell, which was started with parallel spins on Rh, gave a mixing energy of 5.9 meV per atom, at x = 0.0417.", "The structure is the supercell's average, in Sb2Se3's symmetry, and the atoms lie up to 0.59 Å from its sites. A learned potential took the relaxation's first steps, and DFT finished it."]}, "run_times": {"this_property": ["r²SCAN+rVV10 single point, 2 runs (20 atoms): 16 s (12 k-points) and 2.4 min (20 k-points, spin-polarised) on 4 vCPUs.", "r²SCAN+rVV10 relaxation (20 atoms, 20 k-points, 9 steps): 46 s on 16 vCPUs (Intel Xeon).", "r²SCAN+rVV10 relaxation (20 atoms, 84 k-points, 6 steps): 5 s on one H100 GPU.", "r²SCAN+rVV10 single point with band energies, 3 runs (20 atoms, 20 k-points): from 31 s (bands at 41 k-points) to 59 s (bands at 37 k-points) on 4 vCPUs, summing to 2.2 min.", "r²SCAN+rVV10+SOC single point with band energies (20 atoms, 12 k-points, bands at 15 k-points): 2.5 min on 4 vCPUs (Intel Xeon Platinum 8375C).", "The learned potential PET-MAD, first guess at the structure, which DFT may not use (20 atoms): 23 s on 4 vCPUs (AMD EPYC).", "r²SCAN+rVV10 single point, 2 runs (20 atoms, 20 k-points, spin-polarised): 35 to 55 s each on 4 vCPUs (AMD EPYC).", "r²SCAN+rVV10 single point, 8 runs: from 10 s (20 atoms, 84 k-points, light settings) to 3.6 min (60 atoms, 72 k-points) on 16 vCPUs (AMD EPYC), summing to 8.1 min.", "r²SCAN+rVV10 relaxation, 9 runs: from 20 s (20 atoms, 32 k-points, 9 steps) to 8.0 min (60 atoms, 24 k-points, spin-polarised, 5 steps) on 16 vCPUs (AMD EPYC), summing to 20 min.", "r²SCAN+rVV10 single point with band energies, 7 runs: from 19 s (20 atoms, 144 k-points, bands at 11 k-points) to 5.4 min (60 atoms, 18 k-points, bands at 68 k-points) on 16 vCPUs (AMD EPYC), summing to 14 min.", "The learned potential PET-OMat, relaxations of the shaken end members, with the choice of their supercell (60 atoms): 1.7 min on 4 vCPUs (AMD EPYC).", "icet and the learned potential PET-OMat, search for a special quasirandom structure, and its relaxation to start DFT from (60 atoms): 2.5 min on 4 vCPUs (AMD EPYC).", "r²SCAN+rVV10 relaxation, unconverged, 2 runs (60 atoms, 24 k-points, 6 steps): 5.8 min and 8.2 min (spin-polarised) on 16 vCPUs (AMD EPYC).", "HSE06 single point with band energies (60 atoms, 4 k-points, bands at 3 k-points): 4.1 min on 32 vCPUs (AMD EPYC).", "HSE06 single point (60 atoms, 4 k-points): 1.8 min on 32 vCPUs (AMD EPYC).", "Together these used 19 vCPU-hours and 5 s of an H100.", "Of these, the runs added for a random alloy's supercell (methods run: r²SCAN+rVV10, a learned potential, HSE06) used 19 vCPU-hours and 5 s of an H100.", "A calculation may also rest on runs that weren't added for it.", "Its runs, timed or not, include those on its pure end members."]}}